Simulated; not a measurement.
{"formula": "ScTaPt2", "space_group": "Amm2", "property": "plasma frequency and Fermi velocity", "method": {"name": "r²SCAN", "program": "The DFT code and BoltzTraP2 26.3.1", "known_error": "In our tests on 28 metals, its plasma frequencies missed the measured ones by 13% in the median and were mostly too high, most of all in the magnets Fe and FeSn, at 1.7 and 2.6 times the measured."}, "notes": ["BoltzTraP2 interpolated the bands from 2196 irreducible k-points. The sums over the Fermi surface are at 300 K, without spin–orbit coupling. The plasma frequency is Drude's, unscreened. All electrons are taken to have one mean free path λ, which isn't calculated. Correlations that make electrons heavier are left out."], "structure": {"cell": {"a": 4.545, "b": 2.936, "c": 10.293}, "sites": [["Sc", "2a", 0, 0, 0], ["Ta", "2b", 0.5, 0, 0.2941], ["Pt", "2a", 0, 0, 0.7359], ["Pt", "2b", 0.5, 0, 0.5537]], "relaxed_in": "r²SCAN", "starting_structure": "a calculated one from the Alexandria database"}, "values": {"plasma_frequency_eV": 3.57, "rms_fermi_velocity_1e5_m_per_s": 3.61, "resistivity_times_mean_free_path_1e-16_ohm_m2": 15.1, "lowest_plasma_frequency_eV": 2.58, "highest_plasma_frequency_eV": 4.85, "resistivity_times_mean_free_path_along_best_axis_1e-16_ohm_m2": 9.05, "resistivity_times_mean_free_path_along_worst_axis_1e-16_ohm_m2": 23.8}, "ground_state": {"method": "r²SCAN", "program": "dft", "energy_above_hull_meV_per_atom": 64, "magnetic_order": "none"}, "notes_on_the_results": {"notes": ["The plasma frequency is 4.85 eV along b, 2.85 along a and 2.58 along c, with a root mean square of 3.57. On their own k-mesh, these sums have 0.64 states per eV and atom at the Fermi level.", "The resistivity times λ is 9.05 × 10⁻¹⁶ Ω m² along b, 21.5 along a and 23.8 along c, with a harmonic mean of 15.1.", "The remaining notes are on the crystal's structure and ground state.", "The crystal's relaxation began in space group Pm with 4 atoms in the primitive cell, and ended within 0.03 Å of the higher symmetry of space group Amm2."]}, "run_times": {"this_property": ["r²SCAN single point with band energies, 3 runs (4 atoms, 624 k-points): from 25 s (bands at 297 k-points) to 28 s (bands at 320 k-points) on 4 vCPUs (AMD EPYC), summing to 80 s.", "r²SCAN single point with band energies, 2 runs (4 atoms, 624 k-points): 11 s (bands at 820 k-points) and 22 s (bands at 2,196 k-points) on 16 vCPUs.", "BoltzTraP2, band interpolation and Boltzmann transport, 3 runs (4 atoms, 4 bands): from 4 s (297 irreducible k-points) to 22 s (2,196 irreducible k-points) on 4 vCPUs (Intel Xeon), summing to 31 s.", "Together these used 16 vCPU-minutes."]}}